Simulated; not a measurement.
{"material": "amorphous B₆₅Si₃₅ oxide", "family": "silicate glasses and oxynitrides", "design": {"base": "Si", "second": "B", "second_percent": 65, "third": null, "third_percent": 0, "fourth": null, "fourth_percent": 0, "nitrogen": 0}, "nominal_atomic_percent": {"B": 24.3, "O": 62.62, "Si": 13.08}, "method": "One cell of this glass, which learned potentials quenched from the melt and DFT then relaxed. One cell's values scatter about the glass's. Springs kept the hot anions from pairing. So fast a quench leaves more disorder than a real glass has, and the composition may really crystallise or unmix. VASP then calculated the cells in r²SCAN+rVV10 at one k-point, without spin. A cell counts as relaxed if no force is over 0.15 eV/Å. A learned potential proposes how the ions follow a strain or a field, and directions in which it slides are pinned. That can leave one cell's modulus a fifth too high. The moduli are Voigt's averages, an upper bound. Neighbours are counted within 1.32 times the cation's usual distance to its three nearest anions, and their means are over the cations. The mean bond length averages each kind of bond's median. The formation energy is from the elements' crystals and molecules, whose runs had their own cutoff and k-meshes, with no correction. The electrons' responses are plain r²SCAN's. The spectrum is of independent electrons on a finer mesh, with the empty bands raised by HSE06's shift. Tauc's line is fitted where α is 30,000 to 200,000 per cm, and no gap is given where it ends well below the cells' lowest transitions. The index is at 633 nm, from ε∞ in a finite field, with that spectrum's dispersion.", "check_against_measurements": {"summary": "Against measurements on dense films and bulk glasses of oxides and oxynitrides, this method's mean error, and its root-mean-square error in a change, were: density 1% low and 5% (45 cases); Young's modulus 18% low and 21% (29 cases); index 1% high and 3% (34 cases); dielectric constant κ 3% low and 37% (76 cases); Tauc gap 13% low and 23% (31 cases, and 1 with no value). Over amorphous materials of all sorts, they were 1% high and 2% for 50 bond lengths, and 1% high and 13% for 53 coordination numbers. No formation energy or thermal conductivity was compared.", "properties": {"density": {"bar": "met", "least_change_taken_as_resolved": "12%"}, "Young's modulus": {"bar": "missed, with an error in a change of 21% (23% among films), against a bar of 11% and 64% for predicting no change", "least_change_taken_as_resolved": "26%"}, "refractive index": {"bar": "missed, with an error in a change of 4.1% among films, against a bar of 3.5% and 19% for predicting no change", "least_change_taken_as_resolved": "7%"}, "dielectric constant κ": {"bar": "missed, with an error in a change of 37% (45% among films), against a bar of 15% and 90% for predicting no change", "least_change_taken_as_resolved": "57%"}, "Tauc gap": {"bar": "missed, with an error in a change of 23%, against a bar of 9% and 39% for predicting no change", "least_change_taken_as_resolved": "26%"}, "mean bond length": {"bar": "missed, with an error in a change of 2.7% among films, against a bar of 2% and 22% for predicting no change", "least_change_taken_as_resolved": "4%"}, "mean coordination number": {"bar": "missed, with an error in a change of 13% (15% among films), against a bar of 10% and 69% for predicting no change", "least_change_taken_as_resolved": "17%"}}}, "atoms_in_the_cell": {"B": 24, "O": 62, "Si": 13}, "density_g_per_cm3": 1.981, "youngs_modulus_gpa": 32.519, "mean_coordination": 3.351, "mean_bond_length_angstrom": 1.474, "formation_energy_ev_per_atom": -2.693, "bulk_modulus_gpa": 21.601, "shear_modulus_gpa": 13.017, "failures": [], "structure_from_the_learned_potential": {"cubic_cell_side_angstrom": 11.037, "positions_angstrom": {"B": [[0.695, 7.531, 1.802], [0.593, 6.075, 8.112], [0.891, 1.918, 10.03], [7.763, 8.643, 2.227], [9.385, 2.854, 5.727], [2.031, 1.708, 6.031], [10.049, 5.04, 4.697], [7.945, 1.937, 2.547], [0.005, 7.017, 10.448], [4.068, 8.921, 9.058], [7.662, 6.903, 1.814], [9.487, 0.623, 0.882], [6.767, 8.18, 6.007], [0.207, 9.85, 1.143], [2.482, 10.254, 5.382], [7.187, 10.734, 3.393], [0.218, 9.678, 4.994], [8.892, 1.083, 7.224], [9.252, 8.476, 9.405], [9.998, 0.654, 5.165], [8.698, 6.891, 5.349], [4.257, 2.432, 5.122], [8.285, 0.866, 9.713], [4.941, 6.625, 5.772]], "O": [[7.52, 3.232, 2.682], [1.112, 6.777, 2.855], [9.87, 1.968, 4.79], [1.578, 0.852, 9.523], [2.777, 3.898, 10.877], [0.745, 4.866, 7.502], [4.143, 0.258, 3.009], [0.867, 2.136, 0.352], [6.632, 7.854, 1.972], [10.401, 8.834, 5.618], [3.046, 9.763, 9.365], [3.749, 7.621, 8.77], [3.793, 9.952, 5.192], [9.389, 6.211, 4.39], [4.491, 5.147, 9.344], [2.975, 2.334, 1.933], [10.391, 10.857, 1.495], [5.348, 1.446, 1.04], [9.364, 0.199, 6.291], [6.52, 3.66, 0.282], [1.55, 9.366, 4.97], [9.878, 8.864, 8.256], [9.152, 6.88, 6.657], [0.711, 6.943, 0.564], [4.889, 3.516, 4.628], [6.267, 6.95, 8.592], [4.483, 5.901, 6.844], [8.803, 1.6, 1.553], [0.948, 9.846, 11.023], [0.386, 6.151, 9.455], [7.903, 9.94, 2.555], [0.362, 2.859, 9.198], [7.919, 8.749, 9.611], [0.635, 7.191, 7.32], [4.983, 6.148, 4.518], [2.793, 3.427, 8.283], [0.27, 4.752, 4.274], [4.764, 2.545, 9.738], [5.438, 7.875, 6.035], [9.926, 7.81, 10.382], [7.577, 7.611, 5.042], [0.378, 8.837, 2.04], [1.108, 4.251, 1.871], [4.972, 1.28, 5.303], [9.294, 0.487, 10.563], [5.27, 4.695, 2.372], [7.1, 1.367, 10.133], [8.879, 2.424, 6.933], [9.351, 4.178, 5.486], [7.232, 8.912, 7.066], [1.014, 2.32, 6.718], [5.372, 9.373, 9.023], [7.643, 5.597, 1.58], [7.398, 1.037, 3.43], [2.066, 0.357, 6.024], [8.475, 0.593, 8.401], [6.226, 10.206, 4.219], [2.869, 4.963, 3.612], [2.927, 2.523, 5.405], [8.781, 7.724, 2.001], [10.815, 10.862, 4.464], [3.153, 0.085, 0.564]], "Si": [[10.306, 7.985, 6.976], [3.896, 1.03, 1.63], [2.194, 10.65, 10.391], [4.754, 6.397, 8.381], [3.709, 3.761, 9.564], [1.925, 3.18, 1.017], [6.715, 4.288, 1.757], [1.346, 5.209, 3.154], [4.807, 10.955, 4.449], [5.949, 2.244, 10.794], [4.46, 4.819, 3.77], [6.698, 8.529, 8.567], [1.212, 3.386, 7.916]]}}, "structure_relaxed_by_dft": {"cubic_cell_side_angstrom": 11.066, "positions_angstrom": {"B": [[0.688, 7.548, 1.829], [0.587, 6.101, 8.141], [0.893, 1.92, 10.073], [7.816, 8.637, 2.299], [9.42, 2.853, 5.742], [2.017, 1.729, 6.026], [10.099, 5.047, 4.719], [7.961, 1.916, 2.582], [11.045, 7.055, 10.489], [4.077, 8.96, 9.071], [7.718, 6.893, 1.872], [9.507, 0.618, 0.896], [6.784, 8.225, 5.972], [0.217, 9.874, 1.173], [2.45, 10.301, 5.327], [7.209, 10.737, 3.457], [0.186, 9.699, 4.941], [8.923, 1.072, 7.243], [9.267, 8.511, 9.411], [9.976, 0.638, 5.145], [8.731, 6.917, 5.353], [4.272, 2.434, 5.144], [8.301, 0.86, 9.743], [4.961, 6.646, 5.745]], "O": [[7.534, 3.212, 2.71], [1.125, 6.792, 2.874], [9.86, 1.962, 4.781], [1.585, 0.846, 9.586], [2.809, 3.902, 10.923], [0.729, 4.875, 7.558], [4.202, 0.287, 3.03], [0.877, 2.164, 0.362], [6.684, 7.843, 2.043], [10.445, 8.855, 5.626], [3.068, 9.796, 9.428], [3.75, 7.664, 8.758], [3.771, 9.995, 5.194], [9.426, 6.213, 4.412], [4.468, 5.189, 9.337], [2.985, 2.344, 1.957], [10.415, 10.876, 1.497], [5.357, 1.481, 1.034], [9.367, 0.185, 6.291], [6.587, 3.662, 0.289], [1.527, 9.419, 4.876], [9.915, 8.888, 8.267], [9.172, 6.916, 6.668], [0.659, 6.961, 0.591], [4.905, 3.507, 4.622], [6.264, 6.99, 8.556], [4.478, 5.941, 6.825], [8.812, 1.573, 1.584], [0.982, 9.866, 0.031], [0.389, 6.213, 9.484], [7.944, 9.929, 2.645], [0.351, 2.839, 9.223], [7.927, 8.782, 9.585], [0.63, 7.199, 7.317], [5.031, 6.141, 4.501], [2.778, 3.419, 8.336], [0.296, 4.767, 4.299], [4.804, 2.594, 9.757], [5.458, 7.901, 5.998], [9.928, 7.851, 10.404], [7.617, 7.647, 5.027], [0.375, 8.858, 2.071], [1.133, 4.273, 1.888], [4.979, 1.277, 5.345], [9.308, 0.49, 10.602], [5.294, 4.672, 2.362], [7.108, 1.352, 10.158], [8.947, 2.419, 6.961], [9.407, 4.179, 5.509], [7.234, 8.964, 7.04], [1.011, 2.342, 6.734], [5.383, 9.412, 9.015], [7.694, 5.586, 1.646], [7.403, 1.016, 3.463], [1.999, 0.378, 5.946], [8.504, 0.602, 8.428], [6.241, 10.219, 4.287], [2.898, 4.981, 3.619], [2.94, 2.54, 5.434], [8.841, 7.721, 2.044], [10.759, 10.868, 4.411], [3.169, 0.099, 0.594]], "Si": [[10.336, 8.01, 6.984], [3.922, 1.049, 1.649], [2.214, 10.678, 10.451], [4.745, 6.433, 8.364], [3.721, 3.788, 9.591], [1.943, 3.195, 1.034], [6.755, 4.278, 1.774], [1.368, 5.226, 3.176], [4.822, 10.986, 4.483], [5.98, 2.263, 10.817], [4.488, 4.813, 3.764], [6.705, 8.571, 8.54], [1.201, 3.392, 7.951]]}}, "run_times": ["melt and quench on the learned potential PET-MAD-S 1.6 (with VASP's single points, to correct its pressure), 6 runs (99 atoms): 6,152 to 10,093 s each on 4 vCPUs (AMD EPYC).", "r²SCAN+rVV10 relaxation in VASP, 6 runs (99 atoms): 275 to 1,279 s each on 16 vCPUs (AMD EPYC, Intel Xeon).", "r²SCAN response to a field in VASP, 4 runs (99 atoms): 839 to 1,446 s each on 16 vCPUs (AMD EPYC).", "r²SCAN response to a field in VASP (again, by damped steps, as the Born charges had missed their sum rule), 4 runs (99 atoms): 1,218 to 2,080 s each on 16 vCPUs (AMD EPYC, Intel Xeon).", "r²SCAN+rVV10 force constants in VASP, 4 runs (99 atoms): 429 to 617 s each on 16 vCPUs (AMD EPYC, Intel Xeon).", "r²SCAN+rVV10 elastic constants in VASP, 6 runs (99 atoms): 651 to 1,159 s each on 16 vCPUs (AMD EPYC).", "HSE06 levels in VASP, 4 runs (99 atoms): 124 to 151 s each on 16 vCPUs (AMD EPYC, Intel Xeon).", "r²SCAN optical spectrum in VASP, 4 runs (99 atoms): 510 to 611 s each on 16 vCPUs (AMD EPYC)."]}